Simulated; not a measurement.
{"conductor": "WSi2 (C11b)", "boundary": "Σ5 (001) twist boundary", "disorientation_deg": 36.9, "series": ["The resistance of grain boundaries in WSi2 (C11b): twist on (001)", "The resistance of the Σ5 (001) twist boundary in C11b conductors"], "method": "Landauer transmission at zero bias between two semi-infinite perfect crystals, from plane-wave PAW DFT in our DFT code, in r²SCAN, PBEsol, LAK (the meta-GGA of Lebeda, Aschebrock and Kümmel) and PBEsol+SOC (with spin–orbit coupling), all on one structure. The junction's potential comes from a slab of 264 atoms, with about 25 Å or more of each crystal, k-points that span 57 Å or more, Fermi–Dirac occupations at 300 K and no search for lower electronic states. Each crystal's potential comes from a bulk run of its own. The plane waves fade out smoothly around 330 eV in r²SCAN, 330 eV in PBEsol, 570 eV in LAK and 330 eV in PBEsol+SOC. The conductance per area, G, is averaged over the electrons' energies at 300 K, with the atoms at rest, and is summed over 1,492 inequivalent k-points in r²SCAN, which the program refined. With G₁ and G₂ the perfect crystals' ballistic conductances, the specific resistance is 1/G − (1/G₁ + 1/G₂)/2, a formula that takes the arriving electrons' directions to be randomised. 1 fΩ m² is 10⁻¹⁵ Ω m². In r²SCAN, PBEsol, LAK and PBEsol+SOC we left out the program's second self-consistent run, at 300 K and on refined k-points.", "structure_found_by": "The clean boundary is flat, ordered and at 0 K. 2,273 trials on interatomic potentials, ranked by the learned potential PET-MAD, proposed its forms, at the crystal's own composition. r²SCAN relaxed the best in a periodic bicrystal, whose boundaries are about 15 Å apart, and this is the lowest that ended soundly, or the simplest that ties with it. It was then set between two perfect crystals at r²SCAN's lattice, which were held at the offset of that bicrystal's grains, and r²SCAN relaxed the 20 Å between them again, in a slab with about 7 Å or more of each.", "tests": "On 15 ordered grain boundaries in 11 conductors, 25 Å of each crystal in the slab changed the resistance by at most 0.5%. Relaxing a region about 10 Å thicker around each of those boundaries changed its resistance by at most 2%. As a second code, SIESTA with TBtrans repeated 200 of our smaller ordered boundaries in PBEsol, on the same structures and by the same formula. Of those, 95 had a guest, and 183 were drawn at random. It gave no result on 2 more. Our DFT code's whole resistance differed from SIESTA's by a median 1.3%, and by at most 20%.", "lab_check": "We found no usable measurement of the resistance of a boundary or fault in such a compound. On elemental metals' clean boundaries this method missed its lab check, as in earlier studies, since real polycrystals resisted up to several times as much.", "doubts": ["Some of these results are doubtful; see the notes after them."], "results": {"r²SCAN": {"specific_resistance_fOhm_m2": 18.6, "conductance_per_fOhm_m2": 0.03842, "perfect_crystal's_ballistic_conductance_per_fOhm_m2": 0.135, "percent_of_channels_reflected": 71.5, "percent_that_must_reflect_for_want_of_a_channel_at_the_same_wavevector_of_this_cell": 10.0, "program's_estimate_of_the_k_sum's_error_in_the_conductance_percent": 0.9}, "PBEsol": {"specific_resistance_fOhm_m2": 18.0, "conductance_per_fOhm_m2": 0.04056, "perfect_crystal's_ballistic_conductance_per_fOhm_m2": 0.15, "percent_of_channels_reflected": 72.9, "percent_that_must_reflect_for_want_of_a_channel_at_the_same_wavevector_of_this_cell": 8.0, "program's_estimate_of_the_k_sum's_error_in_the_conductance_percent": 1.0}, "LAK": {"specific_resistance_fOhm_m2": 18.7, "conductance_per_fOhm_m2": 0.03764, "perfect_crystal's_ballistic_conductance_per_fOhm_m2": 0.127, "percent_of_channels_reflected": 70.3, "percent_that_must_reflect_for_want_of_a_channel_at_the_same_wavevector_of_this_cell": 13.0, "program's_estimate_of_the_k_sum's_error_in_the_conductance_percent": 1.0}, "PBEsol+SOC": {"specific_resistance_fOhm_m2": 14.7, "conductance_per_fOhm_m2": 0.04638, "perfect_crystal's_ballistic_conductance_per_fOhm_m2": 0.147, "percent_of_channels_reflected": 68.3, "percent_that_must_reflect_for_want_of_a_channel_at_the_same_wavevector_of_this_cell": 8.0, "program's_estimate_of_the_k_sum's_error_in_the_conductance_percent": 0.9}}, "range_across_methods_as_percent_of_their_mean": 22.5, "resistivity_that_one_such_boundary_across_a_line_every_10_nm_would_add_uOhm_cm": {"r²SCAN": 186, "PBEsol": 180, "LAK": 187, "PBEsol+SOC": 147}, "copper_calculated_likewise": {"boundary": "Σ5 (210)[001] symmetric tilt boundary", "specific_resistance_fOhm_m2": {"r²SCAN": 0.142, "PBEsol": 0.14, "LAK": 0.146}, "this_boundary's_over_that": {"r²SCAN": 130, "PBEsol": 130, "LAK": 130}}, "the_boundary": {"about": "In r²SCAN, for the clean boundary in the periodic bicrystal. A bond joins unlike atoms within 3.27 Å. An atom is disturbed if its neighbours lie, as a root mean square, over a tenth of the shortest bond from their places in either grain.", "lattice_constants_A": [3.212, 3.212, 7.804], "energy_J_m2": 2.5, "excess_volume_A3_per_A2": 0.56, "repeat's_area_A2": 51.6, "the_boundary's_plane_is": "no mirror or glide plane", "disturbed_atoms_per_nm2": 50.4, "net_bonds_missing_per_nm2": 23.3, "shortest_distances_A": {"bicrystal": {"Si–Si": 2.31, "Si–W": 2.39, "W–W": 2.96}, "bulk": {"Si–Si": 2.58, "Si–W": 2.61, "W–W": 3.21}}}, "its_electrons": {"method": "r²SCAN", "percent_reflected_at_0.15_eV_below_the_Fermi_level_at_it_and_0.15_eV_above": [66, 71, 82], "least_and_most_Bader_charge_e": {"between_the_crystals": {"W": [0.04, 0.19], "Si": [-0.16, 0.03]}, "in_the_lower_crystal": {"Si": -0.04, "W": 0.08}}}, "structure": {"repeat_in_the_plane_A": [[5.078, -5.078, 0.0], [5.078, 5.078, 0.0]], "lower_crystal": {"fills_the_heights_below_A": 4.707, "vectors_A": [[3.0468, -1.0156, 0.0], [1.0156, 3.0468, 0.0], [-2.0312, -1.0156, 3.9019]], "atoms_A": [["W", 5.586, 4.062, 1.449], ["Si", 5.586, 4.062, 4.062], ["Si", 5.586, 4.062, 6.64]]}, "atoms_between_A": [["W", 3.554, 3.047, 5.358], ["W", 4.572, -4.062, 5.357], ["W", 5.586, -1.016, 5.36], ["W", 6.6, 2.03, 5.357], ["W", 2.54, 0.0, 5.358], ["Si", 5.586, 4.062, 6.657], ["Si", 6.602, -3.044, 6.659], ["Si", 7.615, 0.001, 6.656], ["Si", 3.556, -2.032, 6.656], ["Si", 4.57, 1.013, 6.659], ["Si", 4.572, -4.067, 7.973], ["Si", 6.6, 2.035, 7.972], ["Si", 3.558, 3.043, 7.976], ["Si", 2.536, 0.003, 7.976], ["Si", 5.586, -1.016, 7.991], ["W", 7.614, 0.0, 9.254], ["W", 3.558, -2.032, 9.254], ["W", 5.586, 4.062, 9.258], ["W", 4.567, 1.016, 9.267], ["W", 6.605, -3.048, 9.267], ["Si", 4.548, -4.058, 10.568], ["Si", 6.623, 2.026, 10.568], ["Si", 5.586, -1.016, 10.585], ["Si", 3.559, 3.081, 10.583], ["Si", 2.534, -0.035, 10.583], ["Si", 4.483, 1.05, 11.913], ["Si", 6.689, -3.083, 11.913], ["Si", 5.586, 4.062, 11.93], ["Si", 7.576, -0.014, 11.94], ["Si", 3.596, -2.019, 11.94], ["W", 6.518, 1.99, 13.101], ["W", 4.654, -4.022, 13.101], ["W", 3.504, 3.103, 13.2], ["W", 2.59, -0.058, 13.2], ["Si", 6.03, -2.082, 14.05], ["Si", 5.141, 0.049, 14.05], ["Si", 3.047, -2.164, 14.604], ["Si", 8.125, 0.131, 14.604], ["Si", 0.952, 0.049, 15.159], ["Si", 5.141, 2.996, 15.159], ["W", 3.503, -0.058, 16.008], ["W", 7.668, -1.975, 16.008], ["W", 4.654, -3.088, 16.108], ["W", 6.517, 1.056, 16.108], ["Si", 2.498, -2.019, 17.269], ["Si", 8.673, -0.014, 17.269], ["Si", 5.586, -1.016, 17.278], ["Si", 4.483, 1.995, 17.296], ["Si", 1.611, 1.05, 17.296], ["Si", 3.559, -0.035, 18.626], ["Si", 7.612, -1.997, 18.626], ["Si", 5.586, 4.062, 18.624], ["Si", 4.548, -3.052, 18.641], ["Si", 6.623, 1.02, 18.641], ["W", 4.567, 2.03, 19.942], ["W", 1.527, 1.016, 19.942], ["W", 5.586, -1.016, 19.951], ["W", 2.535, -2.032, 19.954], ["W", 8.636, 0.0, 19.954], ["Si", 5.586, 4.062, 21.218], ["Si", 3.557, 0.003, 21.232], ["Si", 7.614, -2.035, 21.232], ["Si", 4.572, -3.043, 21.236], ["Si", 6.6, 1.011, 21.236], ["Si", 5.586, -1.016, 22.552], ["Si", 4.57, 2.034, 22.55], ["Si", 8.634, 0.001, 22.552], ["Si", 2.537, -2.032, 22.552], ["Si", 1.524, 1.013, 22.55], ["W", 4.572, -3.047, 23.852], ["W", 3.554, 0.0, 23.851], ["W", 7.618, -2.031, 23.851], ["W", 6.6, 1.016, 23.852], ["W", 5.586, 4.062, 23.849]], "upper_crystal": {"fills_the_heights_above_A": 24.502, "vectors_A": [[3.0468, 1.0156, 0.0], [-1.0156, 3.0468, 0.0], [-1.0156, -2.0312, 3.9019]], "atoms_A": [["W", 6.601, 1.016, 16.054], ["Si", 6.601, 1.016, 18.667], ["Si", 6.601, 1.016, 21.244]]}}, "notes_on_the_results": {"doubts": ["Few or none of the search's random starts led straight to this form, so a lower one may well exist.", "In r²SCAN, PBEsol, LAK and PBEsol+SOC: a crystal has few channels. ", "In the transmission's longer slab r²SCAN leaves a force of 0.27 eV/Å on a relaxed atom."]}, "run_times": ["r²SCAN relaxation between two leads, in our DFT code (124 atoms): 177 s on 32 vCPUs (Intel Xeon).", "r²SCAN transmission in our DFT code (264 atoms): 5,947 s on 32 vCPUs (AMD EPYC).", "PBEsol transmission in our DFT code (264 atoms): 5,343 s on 32 vCPUs (AMD EPYC).", "LAK transmission in our DFT code, in which at least one calculation stopped for want of memory (264 atoms): 393 s on 32 vCPUs (AMD EPYC).", "LAK transmission in our DFT code (264 atoms): 693 s on one H100.", "PBEsol+SOC transmission in our DFT code (264 atoms): 1,452 s on one H100."]}